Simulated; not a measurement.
{"formula": "NaMn2Te4", "space_group": "R-3m", "property": "relaxed structure and formation energy", "method": {"name": "r²SCAN+rVV10", "program": "dft", "known_error": "On layered crystals in our tests, it missed measured formation enthalpies by 0.08 eV per atom and volumes by 1.9% on average. Its competing phases and elements may have used any of our builds. Put on one zero, their energies agreed within 0.13 meV per atom in nine of ten, but about one magnetic run in fifty ended in another state."}, "notes": ["A learned potential took the relaxation's first steps, and DFT finished it. No distortion of lower symmetry was looked for, except any that an order of spins or orbitals brings, so the crystal may be unstable against one.", "The values with spin–orbit coupling rest on a further run, with no atom moved and the spins started along c. All the others leave it out.", "The hull is built from a list of measured and predicted phases of these elements, in the same method. Most of those were relaxed by a learned potential and then loosely by DFT, which in a few left the potential's cell as it was.", "In our tests the cohesive energies of 22 transition metals missed by 0.4 eV per atom on average, and a compound carries its elements' errors in proportion.", "The states at the Fermi level are averaged over about 0.1 eV.", "A label such as Te1 counts that element's sites, in the structure's order.", "The formation energy is relative to bcc Na, antiferromagnetic δ-Mn (lower in r²SCAN+rVV10 than its usual form) and trigonal Te.", "Our list of phases has no other structure of this formula, so none was compared.", "r²SCAN+rVV10 can give a metal moments that are too large, or that the real one lacks, and can choose the wrong order."], "values": {"formation_energy_eV_per_atom": -0.575, "energy_above_hull_meV_per_atom": 21, "cohesive_energy_eV_per_atom": 3.16, "band_gap_eV": 0.0, "states_at_fermi_level_per_eV_per_atom": 0.22, "unenhanced_sommerfeld_coefficient_mJ_per_K2_per_mol_of_atoms": 0.52, "density_g_per_cm3": 5.83, "volume_Å3_per_atom": 26.18, "magnetic_order": "ferromagnetic", "kind_of_order_is_decided_in_this_method": true, "net_moment_μB_per_formula_unit": 7.09, "formation_energy_with_spin_orbit_eV_per_atom": -0.574, "band_gap_with_spin_orbit_eV": 0.0, "states_at_fermi_level_with_spin_orbit_per_eV_per_atom": 0.25, "dimensions_of_bonding": 2, "is_polar": false, "nearest_neighbours_Å": {"Mn–Te": 2.77, "Na–Te": 3.18}, "neighbours": {"Na": "6 Te at 3.18 Å [NaTe₆ octahedron, angles 78 to 102°]", "Mn": "6 Te (3 at 2.77 and 3 at 2.78 Å) [MnTe₆ octahedron]", "Te1": "3 Mn at 2.77 Å", "Te2": "3 Mn at 2.78 Å and 3 Na at 3.18 Å"}, "lowest_mixture_of_other_formulas": [{"formula": "MnTe2", "space_group": "P-3m1", "share_of_atoms": 0.643, "formation_energy_eV_per_atom": -0.41, "structure_is_by_analogy": true}, {"formula": "Na2MnTe2", "space_group": "Ibam", "share_of_atoms": 0.357, "formation_energy_eV_per_atom": -0.93, "structure_is_by_analogy": true}], "energy_above_that_mixture_meV_per_atom": 21}, "structure": {"cell": {"a": 4.016, "c": 39.355}, "sites": [["Na", "3a", 0, 0, 0], ["Mn", "6c", 0, 0, 0.4275], ["Te", "6c", 0, 0, 0.1327], ["Te", "6c", 0, 0, 0.278]], "relaxed_in": "r²SCAN+rVV10", "before_relaxation": {"source": "a calculated one from the Alexandria database", "space_group": "R-3m", "cell": {"a": 4.012, "c": 39.876}, "sites": [["Na", "3a", 0, 0, 0], ["Mn", "6c", 0, 0, 0.4285], ["Te", "6c", 0, 0, 0.1329], ["Te", "6c", 0, 0, 0.2763]]}}, "notes_on_the_results": {"notes": ["Through its 6 Te, Na shares edges with 6 Na and 6 Mn, and corners with 6 Mn. Through its 6 Te, Mn shares edges with 3 Na and 6 Mn, and corners with 3 Na.", "The strongest bonds, judged by their lengths, form layers, and the shortest contact between those is Te–Te at 3.54 Å.", "The MnTe₂ in the mixture lies 5 meV per atom below a measured form, which is in space group Pa-3 (COD 1011352).", "The relaxed crystal is itself among the listed phases, one from Alexandria.", "Its electrons could fill whole bands, but these overlap the next by at least 1.51 eV."]}, "run_times": {"relaxation_and_ground_state": ["The learned potential PET-OMat, first guess at the structure, which DFT may not use (7 atoms): 8 s on 4 vCPUs (Intel Xeon).", "r²SCAN+rVV10 single point, 4 runs (7 atoms, spin-polarised): from 10 s (64 k-points) to 18 s (196 k-points, light settings) on 4 vCPUs (Intel Xeon), summing to 54 s.", "r²SCAN+rVV10 single point, 11 runs (spin-polarised, light settings): from 7 s (14 atoms, 100 k-points) to 1.9 min (28 atoms, 400 k-points) on 16 vCPUs (Intel Xeon), summing to 4.7 min.", "r²SCAN+rVV10 relaxation, 4 runs (spin-polarised): from 12 s (7 atoms, 256 k-points, 7 steps) to 37 s (14 atoms, 361 k-points, 5 steps) on 16 vCPUs (Intel Xeon), summing to 95 s.", "r²SCAN+rVV10 single point with band energies (7 atoms, 722 k-points, bands at 111 k-points, spin-polarised): 21 s on 16 vCPUs (Intel Xeon).", "r²SCAN+rVV10 single point with density of states (7 atoms, 98 k-points, 784-point k-mesh for the density of states, spin-polarised): 10 s on 16 vCPUs (Intel Xeon).", "r²SCAN+rVV10+SOC single point with density of states (7 atoms, 98 k-points, 784-point k-mesh for the density of states): 20 s on 16 vCPUs (Intel Xeon).", "Together these used 2.0 vCPU-hours."]}}